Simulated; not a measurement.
{"formula": "MoCr5", "space_group": "Cmmm", "property": "relaxed structure and formation energy", "method": {"name": "r²SCAN", "program": "dft", "known_error": "On magnetic metals in our tests, it missed measured formation enthalpies by 0.08 eV per atom and volumes by 2% on average. Its competing phases and elements may have used any of our builds. Put on one zero, their energies agreed within 0.13 meV per atom in nine of ten, but about one magnetic run in fifty ended in another state."}, "notes": ["A learned potential took the relaxation's first steps, and DFT finished it. No distortion of lower symmetry was looked for, except any that an order of spins or orbitals brings, so the crystal may be unstable against one.", "The hull is built from a list of measured and predicted phases of these elements, in the same method. Most of those were relaxed by a learned potential and then loosely by DFT, which in a few left the potential's cell as it was.", "In our tests the cohesive energies of 22 transition metals missed by 0.4 eV per atom on average, and a compound carries its elements' errors in proportion.", "The states at the Fermi level are averaged over about 0.1 eV.", "A label such as Cr1 counts that element's sites, in the structure's order.", "The formation energy is relative to bcc Mo and antiferromagnetic bcc Cr.", "r²SCAN puts the magnetic metals Cr, Fe and Co too low in energy beside many of their compounds, so one that has been made can seem unstable, most of all where that element is among its competing phases. In our tests, the formation energies of CoSb, Co₂P, Zr₂Co, HfCo₂, FeGe, FeSi and Cr₃Si lay about 0.1 to 0.2 eV per atom above measured ones, but those of Pt's alloys with Cr or Fe (CrPt₃, FePt, FePt₃ and Fe₃Pt) lay about as far below.", "r²SCAN can give a metal moments that are too large, or that the real one lacks, and can choose the wrong order.", "r²SCAN's large moments on Cr made several metals' volumes over 5% too large in our tests."], "values": {"formation_energy_eV_per_atom": 0.08, "energy_above_hull_meV_per_atom": 80, "cohesive_energy_eV_per_atom": 3.76, "band_gap_eV": 0.0, "states_at_fermi_level_per_eV_per_atom": 0.19, "unenhanced_sommerfeld_coefficient_mJ_per_K2_per_mol_of_atoms": 0.45, "density_g_per_cm3": 7.38, "volume_Å3_per_atom": 13.35, "magnetic_order": "antiferromagnetic", "kind_of_order_is_decided_in_this_method": true, "net_moment_μB_per_formula_unit": 0.0, "dimensions_of_bonding": 3, "is_polar": false, "nearest_neighbours_Å": {"Cr–Cr": 2.54, "Mo–Cr": 2.59}, "neighbours": {"Mo": "12 Cr (4 at 2.59, 4 at 2.60 and 4 at 3.01 Å) and 2 Mo at 2.99 Å", "Cr1": "4 Mo at 2.59 Å and 10 Cr (4 at 2.61 and 6 at 2.99 Å)", "Cr2": "12 Cr (6 at 2.57 to 2.59 and 6 at 2.96 to 2.99 Å) and 2 Mo at 2.60 Å", "Cr3": "12 Cr (8 at 2.54 to 2.61 and 4 at 2.96 to 2.99 Å) and 2 Mo at 3.01 Å"}, "lowest_mixture_of_other_formulas": [{"formula": "Cr", "share_of_atoms": 0.833}, {"formula": "Mo", "share_of_atoms": 0.167}], "energy_above_that_mixture_meV_per_atom": 80}, "structure": {"cell": {"a": 2.993, "b": 12.683, "c": 4.219}, "sites": [["Mo", "2a", 0, 0, 0], ["Cr", "2c", 0.5, 0, 0.5], ["Cr", "4i", 0, 0.3326, 0], ["Cr", "4j", 0, 0.1689, 0.5]], "relaxed_in": "r²SCAN", "before_relaxation": {"source": "a calculated one from the Alexandria database", "space_group": "Cmmm", "cell": {"a": 2.924, "b": 12.31, "c": 4.122}, "sites": [["Mo", "2a", 0, 0, 0], ["Cr", "2c", 0.5, 0, 0.5], ["Cr", "4i", 0, 0.3284, 0], ["Cr", "4j", 0, 0.1698, 0.5]]}}, "notes_on_the_results": {"notes": ["Its electrons could fill whole bands, but these overlap the next by at least 1.20 eV."]}, "run_times": {"relaxation_and_ground_state": ["The learned potential PET-OMat, first guess at the structure, which DFT may not use (6 atoms): 9 s on 4 vCPUs (Intel Xeon).", "r²SCAN single point, 6 runs (6 atoms, spin-polarised): from 57 s (120 k-points) to 3.5 min (360 k-points, light settings) on 4 vCPUs (Intel Xeon), summing to 11 min.", "r²SCAN relaxation, 2 runs (6 atoms, 7 steps): 24 s (560 k-points) and 26 s (450 k-points) on 4 vCPUs (Intel Xeon).", "r²SCAN relaxation, 5 runs: from 6 s (6 atoms, 1,296 k-points, 4 steps) to 35 s (12 atoms, 280 k-points, spin-polarised, 7 steps) on 16 vCPUs, summing to 68 s.", "r²SCAN single point, 31 runs: from 8 s (6 atoms, 450 k-points, light settings) to 2.4 min (12 atoms, 240 k-points, spin-polarised, light settings) on 4 vCPUs (Intel Xeon), summing to 19 min.", "r²SCAN single point, 13 runs (12 atoms, spin-polarised): from 6 s (225 k-points, light settings) to 20 s (240 k-points, light settings) on 16 vCPUs, summing to 2.9 min.", "r²SCAN single point with band energies (12 atoms, 540 k-points, bands at 267 k-points, spin-polarised): 15 s on 16 vCPUs (AMD EPYC).", "Together these used 3.2 vCPU-hours."]}}